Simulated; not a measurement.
{"formula": "InBr2Cl", "space_group": "Cm", "property": "orbital make-up of the electronic states", "method": {"name": "r²SCAN+rVV10, with Löwdin's projections of the states", "program": "our DFT code", "known_error": "In our tests on 61 crystals, our DFT code and VASP agreed within 0.05 eV on a centre and 1 point on a share nine times in ten, but another choice of orbitals often changes a share by 10 to 60% of itself, and typically moves a centre by 0.1 eV, or by 0.3 for an early metal's d and 0.7 for a metal's p."}, "notes": ["Our DFT code projects the states on free atoms' orbitals, made orthogonal by Löwdin's method, and our own script averages over energy, so counts and shares are approximate.", "A shell's centre is the mean energy of the middle 80% of its filled states, over all its element's atoms, and its marks are the means around their 10% and 90% points. Its count includes its share of the bonds, so a formally empty shell has one too.", "Energies are from the valence-band top, and states are counted down to −17 eV. A shell may have gaps between its marks, so its centre is a mean and needn't be a level. Weight in a distant band can pull a mark far out, and the centre too.", "The shares of the highest filled and the lowest empty state are means over any states that are degenerate with them. Those within 0.3 eV can differ, since a flatter band nearby can outweigh that state.", "The rest of the states lies in shells that aren't named, such as most elements' outer s, or in no orbital, as between the atoms.", "These states are calculated without spin–orbit coupling, which would split Br 4p and In 5p.", "The remaining notes are on the crystal's structure and ground state.", "The gap of a halide in r²SCAN+rVV10 is typically 25 to 35% too narrow, by our tests."], "structure": {"cell": {"a": 6.583, "b": 11.584, "c": 6.551, "beta": 109.05}, "sites": [["In", "4b", 0, 0.1668, 0], ["Br", "2a", 0.23, 0, 0.255], ["Br", "2a", 0.7609, 0, 0.7503], ["Br", "4b", 0.2525, 0.1705, 0.7513], ["Cl", "4b", 0.2577, 0.3175, 0.2326]], "relaxed_in": "r²SCAN+rVV10", "starting_structure": "a calculated one from the Alexandria database"}, "values": {"filled_shells": {"In 5s": {"electrons_per_atom": 0.9, "centre_eV": -5.55, "lower_mark_eV": -13.6, "upper_mark_eV": -4.2}, "In 5p": {"electrons_per_atom": 1.5, "centre_eV": null, "lower_mark_eV": null, "upper_mark_eV": -1.7}, "Br 4p": {"electrons_per_atom": 5.3, "centre_eV": -1.24, "lower_mark_eV": -3.5, "upper_mark_eV": -0.2}, "Cl 3p": {"electrons_per_atom": 5.4, "centre_eV": -1.8, "lower_mark_eV": -3.9, "upper_mark_eV": -0.6}}, "shares_within_0.3_eV_of_the_valence_band_top_percent": {"Br 4p": 91, "Cl 3p": 8, "the rest": 1}, "shares_within_0.3_eV_of_the_conduction_band_bottom_percent": {"In 5s": 52, "Br 4p": 29, "Cl 3p": 10, "In 5p": 1, "the rest": 8}, "shares_of_the_highest_filled_state_percent": {"Br 4p": 98, "Cl 3p": 1, "the rest": 1}, "shares_of_the_lowest_empty_state_percent": {"In 5s": 56, "Br 4p": 25, "Cl 3p": 9, "the rest": 10}}, "ground_state": {"method": "r²SCAN+rVV10", "program": "our DFT code", "energy_above_hull_meV_per_atom": 3, "magnetic_order": "none"}, "notes_on_the_results": {"notes": ["Part of In 5p lies far down, among the s bands, which pull its lower mark down to −14.3 eV, and can pull its centre too, which comes out at −6.41 eV, so neither is given as a value."]}, "run_times": {"this_property": ["Our DFT code, r²SCAN+rVV10 single point with density of states (8 atoms, 100 k-points, 900-point k-mesh for the density of states): 45 s on 16 vCPUs (Intel Xeon)."]}}